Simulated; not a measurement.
{"material": "amorphous Ge₂₀Si₁₂As₅Se₆₃", "nominal_atomic_percent": {"As": 5.0, "Ge": 20.0, "Se": 63.0, "Si": 12.0}, "how_its_cells_were_made": "A learned potential (a NEP) cooled 6 melts of about 100 atoms (starting temperature 1200 K) at 0.7 K/ps, under 0.3 GPa, and another, PET-MAD, annealed them. VASP, in r²SCAN+rVV10 without spin, then relaxed each glass's atoms and volume at 0 K. The melts were cooled under a load, which was chosen to bring six trial glasses near their measured densities. So fast a quench leaves more disorder than a real glass has, and the composition may really crystallise or unmix.", "cells": 6, "density": {"method": "The volume that VASP's r²SCAN+rVV10 gave after the learned potential's quench.", "known_error": "It was about 4% under the measured density in 32 chalcogenide glasses and films.", "g_per_cm3": 3.94}, "thermal_conductivity": {"method": "Calculated by the harmonic theory of Allen and Feldman, in r²SCAN+rVV10 without spin, by our plane-wave PAW DFT code. That relaxed each cell's atoms again at its volume, to 0.003 eV/Å, and found its force constants by perturbation theory, at 300 eV and Γ. They were interpolated to 4×4×4 wavevectors, with the long-ranged forces of the Born charges. A mode's diffusivity sums its couplings to the others by the heat flux, and we gave that sum's delta function a Gaussian's standard deviation of 0.43 to 0.46 meV, which is four spacings of the lower half of the modes. The modes have Bose–Einstein statistics, and the structure is frozen at every temperature. Anharmonicity, the long free paths of sound waves, any electrons' heat and a film's interfaces are left out.", "known_error": "It usually reads low, and it failed its check on changes. For about 35 chalcogenide glasses and films at room temperature, it gave a median of about 0.75 of the measured value, and 0.6 to 1.15 for eight in ten. Most bulk selenides read about 0.7, as did Ge₂Sb₂Te₅, the best-measured film, while one laboratory's films and two Te-rich glasses mostly read high. It followed the changes among bulk Ge–Ga–Se glasses, but among like tellurides it did worse than assuming none. Other temperatures are unchecked, and many such glasses soften or crystallise below 600 K.", "numerical_tests": "In tests on about ten chalcogenide cells, another k-point moved the value at 300 K by up to 4%, and the recommended 500 eV by about 1% at most. Leaving out the Born charges' forces lowered it by 2 to 6%. VASP's force constants, with our own sum, gave 7% more in one cell. Twice the atoms moved GeSe₂'s by −1 ± 3%.", "at_300_k_w_per_m_k": 0.153, "its_standard_error_over_the_cells": 0.004, "by_cell_at_300_k_w_per_m_k": {"1": 0.158, "2": 0.14, "3": 0.157, "4": 0.164, "5": 0.153, "6": 0.143}, "thermal_diffusivity_at_300_k_mm2_per_s": 0.12, "by_temperature_w_per_m_k": {"100 K": 0.135, "150 K": 0.145, "200 K": 0.149, "250 K": 0.151, "300 K": 0.153, "400 K": 0.154, "500 K": 0.155, "600 K": 0.155}}, "minimum_thermal_conductivity": {"method": "Cahill and Pohl's formula, for comparison, with the speeds of sound from Voigt's averages of VASP's r²SCAN+rVV10 elastic constants. For those a learned potential proposed how the ions follow a strain.", "known_error": "It reads high. For about 35 chalcogenides, the value at 300 K was a median 1.3 times the measured one, and 1.1 to 2.1 for eight in ten. Such cells' Young's moduli average about 14% under the measured ones, so the speeds are probably a little low.", "longitudinal_and_transverse_speeds_km_per_s": [2.32, 1.27], "at_300_k_w_per_m_k": 0.28, "at_high_temperature_w_per_m_k": 0.28}, "thermodynamics": {"method": "Our harmonic sums over the same r²SCAN+rVV10 modes of our DFT code, at constant volume.", "known_error": "They weren't checked against measurements. They leave out anharmonicity, expansion, the glass transition and the configurational entropy.", "heat_capacity_j_per_g_k": {"100 K": 0.221, "150 K": 0.27, "200 K": 0.297, "250 K": 0.313, "300 K": 0.323, "400 K": 0.334, "500 K": 0.339, "600 K": 0.342}, "vibrational_entropy_at_300_k_j_per_k_and_mole_of_atoms": 37.9, "zero_point_energy_mev_per_atom": 32.3}, "vibrations": {"method": "Our sums over the same harmonic r²SCAN+rVV10 modes and Allen–Feldman diffusivities of our DFT code, with the cells pooled. A participation ratio is 1 where all atoms share a mode's energy equally.", "known_error": "They weren't checked against measurements. In four cells of various glasses, VASP's wavenumbers agreed within about 5 cm⁻¹ (root mean square). So small a cell describes the lowest band poorly, and overstates a localised mode's participation ratio.", "columns": ["per cent of the modes", "their mean diffusivity in mm²/s", "per cent of the conductivity at 300 K", "their mean participation ratio at Γ", "per cent of the infrared intensity at Γ, by the Born charges of every cell"], "by_wavenumber_per_cm": {"0 to 50": [13.5, 0.326, 39.7, 0.42, 0.7], "50 to 100": [24.0, 0.177, 38.0, 0.43, 3.1], "100 to 150": [15.8, 0.095, 13.1, 0.34, 4.7], "150 to 200": [8.1, 0.034, 2.3, 0.16, 6.6], "200 to 250": [13.2, 0.022, 2.3, 0.12, 15.4], "250 to 300": [10.5, 0.032, 2.6, 0.11, 20.1], "300 to 350": [4.0, 0.013, 0.4, 0.06, 5.3], "350 to 400": [2.5, 0.02, 0.4, 0.04, 13.5], "400 to 450": [4.9, 0.027, 0.8, 0.04, 21.3], "450 to 500": [3.6, 0.016, 0.3, 0.04, 9.4]}}, "dielectric_response": {"method": "Perturbation theory in r²SCAN+rVV10 by our DFT code, on one shifted k-point, with the ions' part from the harmonic modes at Γ. One soft mode can dominate that part in a cell, so these are medians over every cell.", "known_error": "These weren't checked against measurements, and defect levels in a quenched cell's gap can inflate them. In 99 chalcogenide cells the electronic constant was a median 6% above that of a method in VASP, and the static one 9%.", "electronic_dielectric_constant": 6.22, "static_dielectric_constant": 9.44, "mean_born_charges_e": {"As": 1.33, "Ge": 2.28, "Se": -1.27, "Si": 2.36}}, "run_times": ["r²SCAN+rVV10 relaxation, perturbation theory with a field and Allen–Feldman sums in our DFT code, 6 runs (98 to 102 atoms): 879 to 1,080 s each on 16 vCPUs (AMD EPYC)."]}